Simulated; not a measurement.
{"formula": "LaYZn2As2O2", "space_group": "P4mm", "property": "band gap", "method": {"name": "HSE06, without phonons or spin–orbit coupling, but for the values that name the coupling", "program": "dft", "known_error": "In our tests on 150 semiconductors to which it gave 1 to 4 eV, HSE06 missed the measured gap by 0.3 eV on average, and was up to about 1 eV too narrow in ionic ones."}, "notes": ["In our tests on 16 gaps under 4 eV, HSE06 with the coupling was 0.2 eV narrower than measured on average, and it can be 1 eV narrower in an ionic crystal."], "structure": {"cell": {"a": 4.014, "c": 9.005}, "sites": [["La", "1a", 0, 0, 0], ["Y", "1b", 0.5, 0.5, 0.2555], ["Zn", "2c", 0.5, 0, 0.6294], ["As", "1a", 0, 0, 0.456], ["As", "1b", 0.5, 0.5, 0.8042], ["O", "2c", 0.5, 0, 0.1415]], "relaxed_in": "r²SCAN", "starting_structure": "a calculated one from the Open Quantum Materials Database"}, "values": {"band_gap_eV": 1.58, "gap_type": "direct", "valence_top_at": "Γ", "conduction_bottom_at": "Γ", "least_direct_gap_eV": 1.58, "band_gap_with_spin_orbit_eV": 1.49}, "ground_state": {"method": "r²SCAN", "program": "dft", "energy_above_hull_meV_per_atom": 10, "band_gap_eV": 1.14, "magnetic_order": "none"}, "notes_on_the_results": {"notes": ["The gap with spin–orbit coupling is HSE06's, less the 0.09 eV that the coupling takes from the gap in r²SCAN on this structure."]}, "run_times": {"this_property": ["HSE06 single point with band energies (8 atoms, 147 k-points, bands at 2 k-points): 44 s on 16 vCPUs (AMD EPYC).", "r²SCAN+SOC single point with band energies (8 atoms, 64 k-points, with a search for the band edges over many further k-points): 25 s on 16 vCPUs (AMD EPYC).", "Together these used 18 vCPU-minutes.", "Of these, the runs added for a study of the band edges with spin–orbit coupling (methods run: r²SCAN+SOC) used 6.7 vCPU-minutes.", "A calculation may also rest on runs that weren't added for it."]}}